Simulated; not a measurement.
{"formula": "Nb2P", "space_group": "Pnma", "property": "Bader charges", "method": {"name": "r²SCAN, with Bader's analysis of the density", "program": "our DFT code", "known_error": "In our tests on over 100 crystals, our DFT code's and VASP's mean charges of an element differed by 0.01 e in the median, and by about 0.3 e at most, in perchlorates, where our DFT code's match a calculation with all the electrons."}, "notes": ["Sites are numbered by element in the order of the structure's list, and are given only where an element's atoms differ by 0.05 e or more.", "A Bader charge is not an oxidation state: in a salt it's usually smaller, and in an alloy it also counts how the atoms share the space.", "Our own script averages the atoms' charges, and gives any maximum of the density on a bond between two like atoms of a non-metal or metalloid to those atoms.", "Electrons between the atoms, as in an electride, count as an atom's unless the density has a maximum there."], "caution": "The crystal's structure or ground state is in some doubt; see the notes after the results.", "structure": {"cell": {"a": 6.671, "b": 3.457, "c": 8.247}, "sites": [["Nb", "4c", 0.0288, 0.25, 0.1704], ["Nb", "4c", 0.1479, 0.25, 0.5579], ["P", "4c", 0.2635, 0.25, 0.8515]], "relaxed_in": "r²SCAN", "starting_structure": "a calculated one from the Alexandria database"}, "values": {"mean_charges_e": {"Nb": 0.8, "P": -1.61}, "charges_of_unlike_sites_e": {"Nb1": 0.9, "Nb2": 0.71}, "mean_basin_volumes_Å3": {"Nb": 15.0, "P": 17.6}}, "ground_state": {"method": "r²SCAN", "program": "our DFT code", "energy_above_hull_meV_per_atom": 56, "magnetic_order": "none"}, "notes_on_the_results": {"notes": ["The remaining notes are on the crystal's structure and ground state.", "The crystal lies 56 meV per atom above another structure of this formula, one from the Materials Project in space group Pmma."]}, "run_times": {"this_property": ["Our DFT code, r²SCAN single point with Bader charges (12 atoms, 420 k-points): 53 s on 4 vCPUs (Intel Xeon)."]}}